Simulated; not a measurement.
{"formula": "Ba3CrNb2O9", "space_group": "P-3m1", "property": "lattice thermal conductivity", "of": {"temperature_K": 300}, "method": {"name": "the phonons' Boltzmann equation with three-phonon, four-phonon and isotope scattering but none by electrons or spins, and wave-like tunnelling between branches, on forces from r²SCAN+U", "program": "The DFT code, phono3py 4.13 and FourPhonon 1.3, with our own scripts for the force constants", "known_error": "In our test on six metals, against the lattice's part in published calculations that have the electrons' scattering, three came within 15% and three were about 2 to 4 times too high, and four carbides and nitrides that we checked for their high values were 4 to 9 times too high."}, "notes": ["The crystal is taken as perfectly ordered, and any mixing of its elements on one kind of site, as in a solid solution, would usually lower the conductivity, and greatly if their masses differ widely.", "The conductivity is a mean over directions, for the perfect lattice as it is at 0 K, whether or not that survives to this temperature.", "The force constants were fitted to the forces in 84 randomly displaced supercells, without the long-range forces of Born charges, which need a gap.", "The forces are those of the ferromagnetic state that was calculated, at 0 K. Heat that the spins carry is left out, and so is their scattering of phonons. That scattering would lower the lattice's part, above all where the spins are disordered.", "The strongest bonds set the cubic forces' share, which says little of a loosely held atom.", "The carriers' medians are weighted by the heat that each mode carries, and that of the free path needn't be the product of the other two. These medians follow whichever modes still carry the heat, so more scattering can raise them.", "Branches are counted from the lowest at each wavevector.", "The phonons' mesh has 567 wavevectors, and a listed mode's share of the heat is that of all its equivalent wavevectors together. The modes nearest Γ also stand for the longer waves that the mesh misses, so their shares, and those of the lowest frequencies, depend on the mesh.", "Tunnelling between branches is in the conductivity, and is left out of the shares of the heat and of the medians.", "An element's sites are numbered in the order in which the structure lists them.", "The heat capacity and the diffusivity too are the vibrations' alone.", "The supercells' electrons are smeared by 0.2 eV, which weakens any anomaly that comes from the Fermi surface.", "Wavevectors q are in the reciprocal axes of the conventional cell.", "The remaining notes are on the crystal's structure and ground state.", "r²SCAN+U can choose the wrong magnetic order, or give one to a crystal that really has none."], "caution": "Some of these results are doubtful; see the notes after them.", "structure": {"cell": {"a": 5.73, "c": 7.025}, "sites": [["Ba", "1a", 0, 0, 0], ["Ba", "2d", "1/3", "2/3", 0.3371], ["Cr", "1b", 0, 0, 0.5], ["Nb", "2d", "1/3", "2/3", 0.8252], ["O", "3e", 0.5, 0, 0], ["O", "6i", 0.1666, 0.8334, 0.6669]], "relaxed_in": "r²SCAN+U (U = 1 eV on Cr)", "starting_structure": "a calculated one from the Open Quantum Materials Database"}, "values": {"conductivity_W_per_m_K": 9.5, "conductivity_by_axis_W_per_m_K": {"a": 9.5, "b": 9.5, "c": 9.6}, "isotopically_pure_conductivity_W_per_m_K": 9.6, "conductivity_in_100_nm_grains_W_per_m_K": 5.5, "frequency_below_which_heat_is_carried_in_100_nm_grains_cm-1": {"50%": 91, "90%": 349}, "percent_of_heat_by_the_lowest_three_branches_in_100_nm_grains": 52, "lattice_thermal_diffusivity_mm2_per_s": 3.8, "isochoric_heat_capacity_MJ_per_m3_K": 2.54, "heat_carriers": {"median_free_path_nm": 81, "median_speed_km_per_s": 3.3, "median_lifetime_ps": 22, "percent_of_heat_capacity_that_carries_half_the_heat": 0.53}, "frequency_below_which_heat_is_carried_cm-1": {"50%": 64, "90%": 266}, "percent_of_heat_by_frequency_cm-1": {"0 to 50": 37, "50 to 100": 35, "100 to 150": 3, "150 to 200": 7, "200 to 250": 5, "250 to 300": 4, "300 to 350": 2, "350 to 400": 3, "over 400": 3}, "percent_of_heat_by_branch": {"1": 21, "2": 25, "3": 26, "4": 1, "5": 1, "6": 0, "7 to 45": 26}, "modes_that_carry_the_most_heat": [{"branch": 3, "at": "q = (1/9, 0, 0)", "equivalent_wavevectors": 6, "frequency_cm-1": 50, "speed_km_per_s": 6.2, "lifetime_ps": 54, "percent_of_heat": 9.2}, {"branch": 3, "at": "q = (0, 0, 1/7)", "equivalent_wavevectors": 2, "frequency_cm-1": 45, "speed_km_per_s": 6.4, "lifetime_ps": 79, "percent_of_heat": 4.7}, {"branch": 1, "at": "q = (1/9, 0, 0)", "equivalent_wavevectors": 6, "frequency_cm-1": 29, "speed_km_per_s": 3.8, "lifetime_ps": 67, "percent_of_heat": 4.2}, {"branch": 3, "at": "q = (1/9, 0, 1/7)", "equivalent_wavevectors": 6, "frequency_cm-1": 66, "speed_km_per_s": 5.7, "lifetime_ps": 33, "percent_of_heat": 4.1}, {"branch": 2, "at": "q = (0, 1/9, 1/7)", "equivalent_wavevectors": 6, "frequency_cm-1": 39, "speed_km_per_s": 3.6, "lifetime_ps": 67, "percent_of_heat": 3.3}, {"branch": 2, "at": "q = (1/9, 0, 0)", "equivalent_wavevectors": 6, "frequency_cm-1": 29, "speed_km_per_s": 3.8, "lifetime_ps": 50, "percent_of_heat": 3.1}, {"branch": 1, "at": "q = (0, 1/9, 1/7)", "equivalent_wavevectors": 6, "frequency_cm-1": 38, "speed_km_per_s": 3.6, "lifetime_ps": 63, "percent_of_heat": 3.1}, {"branch": 2, "at": "q = (1/9, 0, 1/7)", "equivalent_wavevectors": 6, "frequency_cm-1": 39, "speed_km_per_s": 3.6, "lifetime_ps": 60, "percent_of_heat": 3.0}], "heat_capacity_weighted_anharmonic_linewidth_percent_of_frequency": 1.6, "cubic_forces_at_classical_thermal_displacements_percent_of_harmonic": 14, "four_phonon_percent_of_heat_carrying_phonons_scattering": 3, "tunnelling_percent_of_conductivity": 5}, "ground_state": {"method": "r²SCAN+U", "program": "dft", "energy_above_hull_meV_per_atom": 7, "magnetic_order": "ferromagnetic"}, "notes_on_the_results": {"notes": ["In r²SCAN+U the crystal has no gap, or one of under 0.1 eV. Heat that electrons carry, which is most of a good metal's, is left out, and so is their scattering of phonons. In our test, InAs, InSb and black phosphorus, whose calculated gaps are under 0.1 eV, came within 13% of their measured conductivities. Cu, TiC and θ-TaN came within 15% of the lattice's part in published calculations that have that scattering, but W was 4 times as high. Al was about 2 to 3.5 times as high as published even without it. TiN, HfN, TaC and NbC, which were checked for their high values, were 4 to 9 times as high as published lattice parts.", "The conductivity would be 3% higher without four-phonon scattering, and unchanged in the relaxation-time approximation.", "Our own correction for the longest sound waves, which phono3py's mesh samples poorly, gives 16% of the conductivity.", "The grains' walls are taken to scatter every phonon. The conductivity in grains includes 0.45 W/(m K) of tunnelling, which was calculated again with the walls' scattering added to the modes' widths.", "Tunnelling isn't calculated again for the mean values without four-phonon scattering and with one isotope of each element, but is held at 0.45 W/(m K).", "By the fitted force constants, the lowest optical mode at Γ is 110 cm⁻¹, moving the atoms mostly along c, with 95% of its kinetic energy on Ba (74% on Ba1 and 21% on Ba2); and the lowest mode of the waves that double the cell, at A, is 75 cm⁻¹, moving the atoms mostly perpendicular to c, with 69% of its kinetic energy on Ba (41% on Ba1 and 28% on Ba2) and 22% on Nb. A mode can be low because its atoms are heavy, so these shares needn't show which atom is held most loosely.", "A separate calculation of its harmonic spectrum, by frozen waves, found no imaginary mode at its own wavevectors.", "The remaining notes are on the crystal's structure and ground state.", "The lowest calculated mixture of competing phases rests on the fitted energy of Cr, with which that metal's compounds are usually off by 0.1 eV for each of its atoms, and seldom by over 0.3. Alloys and other metal-rich compounds of Cr are left out in r²SCAN+U, and one of them might lower the mixture.", "The Cr ions lie on a symmetry axis and, by a rough count from the net moment, may have their d level partly filled. Uniform strains that split it led to no clearly lower state, but no run started from a Jahn–Teller distortion that alternates from ion to ion. So r²SCAN+U could have missed a gap that needs such a distortion, or an order of the orbitals or charges.", "The ground state's Fermi level lies about 0.7 eV above a gap of about 1.7 eV, with 1 electron between them for every 15 atoms.", "The crystal comes out as a metal with its U, which suits insulators: a U favours moments, and an order of charges or orbitals that would open a gap can be missed."]}, "run_times": {"this_property": ["Drawing of randomly displaced supercells: 2 s on 4 vCPUs (AMD EPYC).", "r²SCAN+U single point, 88 runs (spin-polarised): from 34 s (45 atoms, 3×3×3 k-mesh) to 3.7 min (75 atoms, 25 k-points) on 16 vCPUs (AMD EPYC), summing to 2.1 h.", "phono3py and FourPhonon, phonon Boltzmann transport with three-phonon scattering and randomly sampled four-phonon processes, after a fit of force constants to given forces (15 atoms, 567 three-phonon q-points): 4.4 min on 16 vCPUs (AMD EPYC).", "Together these used 35 vCPU-hours."]}}